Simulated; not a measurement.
{"material": "amorphous SiO₂/largely crystalline HfO₂ with an oxide layer of 50% Ag and 50% Y, at 10.9×10¹⁴ cations/cm²", "family": "thinner and thicker dipole layers between amorphous silica and largely crystalline hafnia", "design": {"dopant": "Ag", "codopant": "Y", "share": 50, "cations": 12}, "added_cations_1e14_per_cm2": {"Ag": 5.44, "Y": 5.44}, "method": "Learned potentials made this structure. NEP89 quenched the two films, and PET-MAD relaxed them, and then, with every mass set to 25 u, melted the middle of the stack at 5000 K, held it at 3200 K for 4.5 ps, cooled it to 1400 K in 9 ps and then to 100 K, and relaxed it. r²SCAN at 500 eV (PAW, Γ point, dipole correction) then relaxed it for up to 12 steps, towards 0.12 eV/Å. Atoms tagged 0 stayed where the potentials put them, and those tagged 2 moved as one body. The undoped stacks' and crystalline oxides' values were calculated beforehand in the DFT code, with the same PAW files. A threshold shift is the vacuum step of a blank, which is the same stack with a layer of HfO₂, less this stack's. The blank's layer has as many cations as this one. What HSE06 adds to the blank is taken from a blank with eight. No cell was tested for whether bonds still join the silica to the hafnia.", "check_against_measurements": "At this dose the method failed its check. With La, Al and Y, mean shifts from the blank were 0.37 V off, where predicting no shift gives 0.29, though the three came out in the measured order. From the stack with no layer, which wasn't the check's zero, they were 0.20 V off. The measured values were interpolated or scaled from other doses, and the other elements and quantities are unchecked at this one. No measured shift was compared for Ag. Measured with Y alone, in other stacks: −0.14 V for 0.1 nm of its oxide, and −0.22 V for 0.7 nm (Zheng et al., IEEE Transactions on Electron Devices, 2022).", "limits": "There is no silicon channel, gate metal or fixed charge, and the layer was put at the interface by hand. The potentials have no explicit long-range electrostatics. PET-MAD's energies favour large dipoles more than r²SCAN's do, so it probably exaggerates differences between layers. The slab's free faces can set its gap. The melt's height is fixed by an assumed volume for each oxide, which the added thickness mostly repeats.", "note": "This is one small glass. Its step scatters from glass to glass by 0.6 to 1.2 V, depending on the layer, so only the mean of many is a prediction. A state's shares are as the DFT code divides it among the atoms, and another division would give other shares.", "zero_of_the_shifts": "The blank only adds HfO₂ to HfO₂, which should shift nothing, yet its vacuum step lies 0.41 ± 0.05 V from that of the stack with no layer, for an unknown cause. So the zero of these shifts is unsure by about that much, and those from the blank were mostly more negative than the measured ones.", "threshold_shift_of_all_cells_V": {"mean": -1.019, "standard_error": 0.088, "cells": 117, "mean_from_the_stack_with_no_layer": -0.579}, "r2SCAN": {"vacuum_step_hafnia_less_silica_eV": -1.661, "slab_gap_eV": 1.969, "highest_filled_state_shares": {"Si": 0.0, "O": 0.53, "Hf": 0.03, "Ag": 0.43, "Y": 0.01}, "lowest_empty_state_shares": {"Si": 0.02, "O": 0.34, "Hf": 0.0, "Ag": 0.61, "Y": 0.03}, "threshold_shift_V": -0.027, "largest_force_left_eV_per_angstrom": 0.093, "dopants": {"Ag": {"effective_coordination_number": 2.26, "oxygen_bond_angstrom": 2.192, "share_of_its_oxygens_on_Si": 0.67, "share_of_its_oxygens_on_Hf": 0.33}, "Y": {"effective_coordination_number": 5.42, "oxygen_bond_angstrom": 2.267, "share_of_its_oxygens_on_Si": 0.35, "share_of_its_oxygens_on_Hf": 0.69}}, "Si_O_Si_bridges": 42, "oxygens_on_one_Si": 12, "O_O_bonds": 0}, "structure_from_the_learned_potentials": {"cell_angstrom": [10.5, 10.5, 30.0], "elements": "Si O Si O O O O O O Si O O O O Si Si O Si O Si O O O O Si O Si Si O O Si O O Si Si Si O O O Si O Si O O O Si Si Si Si O O O O O O O O O O O Si Si O O Si O O Si O O O O Hf O O O O O O O O O O O Hf Hf Hf O Hf O O O O O Hf Hf O O Hf O Hf O O O Hf O O O O Hf Hf O O Hf O O O O Hf Hf O O Hf Hf O O Hf O O Hf O O O Hf Hf O O O Hf O Hf O Hf O Ag Y Ag O Y Y Ag O Y O O O O O O Y O O Ag Ag Ag O Y O", "tags": "111010101100101011100001100001100000100110101101111001101110001000011100111121222112111212221112212122221211222122212111211211122111122112212222111111111111111111111111", "positions_angstrom": [[6.45, 9.379, 10.926], [10.215, 0.781, 10.232], [5.129, 0.539, 13.352], [9.895, 1.526, 6.249], [5.187, 3.955, 12.624], [2.95, 8.216, 5.527], [5.896, 10.123, 12.223], [3.954, 6.67, 8.952], [5.69, 8.168, 15.555], [8.646, 4.212, 11.785], [7.539, 0.433, 5.48], [5.524, 9.154, 5.452], [6.336, 1.239, 14.169], [8.316, 4.594, 7.892], [5.882, 6.55, 15.968], [4.426, 3.384, 8.775], [2.789, 4.049, 11.971], [7.235, 4.646, 9.082], [1.611, 2.368, 10.685], [0.412, 2.685, 6.792], [1.203, 8.597, 7.438], [1.874, 0.763, 8.416], [1.94, 2.366, 6.376], [8.128, 5.754, 12.056], [6.954, 6.568, 11.251], [10.326, 4.081, 6.227], [7.068, 9.426, 5.922], [8.041, 10.284, 8.522], [0.317, 2.795, 8.421], [5.278, 8.794, 10.042], [1.216, 3.353, 11.934], [9.375, 7.399, 7.472], [2.1, 6.208, 7.021], [9.219, 7.242, 5.855], [4.06, 9.236, 6.182], [2.875, 1.327, 7.226], [7.878, 3.804, 10.347], [3.12, 4.274, 8.446], [8.546, 5.795, 5.53], [4.306, 9.052, 15.673], [4.293, 10.108, 14.403], [1.636, 7.568, 6.248], [7.456, 8.165, 11.406], [5.764, 4.244, 8.422], [5.463, 6.604, 11.769], [4.149, 3.028, 11.846], [8.265, 1.59, 6.358], [4.048, 8.263, 9.172], [1.507, 7.524, 10.44], [4.518, 2.867, 10.294], [7.463, 10.296, 10.038], [0.289, 7.352, 5.322], [3.415, 0.221, 6.183], [1.748, 7.276, 12.008], [2.655, 8.595, 9.935], [9.588, 9.929, 8.186], [7.524, 3.024, 19.736], [4.133, 1.533, 12.52], [8.144, 3.265, 12.989], [7.849, 1.303, 7.936], [10.303, 8.498, 8.236], [2.657, 5.803, 8.496], [1.579, 6.086, 9.658], [7.112, 9.356, 7.554], [8.732, 4.411, 6.349], [4.313, 8.902, 7.733], [8.168, 8.371, 5.321], [0.847, 1.621, 9.444], [1.149, 2.782, 13.422], [0.09, 8.141, 9.829], [4.19, 2.051, 7.872], [7.878, 3.098, 5.856], [4.103, 9.975, 19.137], [5.683, 5.704, 14.594], [0.348, 9.927, 17.299], [4.076, 2.926, 15.018], [0.742, 4.359, 24.678], [0.582, 6.613, 16.774], [4.244, 4.359, 24.678], [0.743, 9.608, 24.679], [9.495, 1.95, 22.669], [10.128, 3.945, 20.249], [3.0, 8.125, 15.403], [7.743, 9.607, 24.678], [7.932, 9.985, 19.308], [2.228, 3.307, 15.148], [6.0, 6.793, 20.48], [4.245, 9.608, 24.678], [9.317, 7.067, 20.462], [5.994, 9.925, 22.859], [5.992, 1.952, 22.669], [9.495, 9.924, 22.858], [7.417, 8.213, 20.024], [2.315, 4.337, 16.956], [2.472, 6.355, 16.346], [2.493, 8.457, 24.249], [4.24, 7.168, 24.616], [2.57, 6.317, 18.634], [9.494, 3.208, 24.251], [6.023, 0.338, 19.143], [4.244, 5.793, 23.148], [7.746, 4.358, 24.679], [7.746, 7.166, 24.619], [4.245, 1.918, 24.626], [2.644, 7.146, 20.416], [2.493, 4.677, 22.86], [4.18, 5.894, 21.025], [2.563, 0.894, 18.927], [9.495, 4.672, 22.856], [5.994, 3.207, 24.252], [9.495, 8.457, 24.25], [7.808, 0.713, 21.052], [0.744, 7.166, 24.623], [4.245, 0.546, 23.153], [2.488, 7.203, 22.665], [4.553, 2.979, 19.961], [0.745, 1.917, 24.624], [9.799, 8.934, 19.74], [7.698, 4.539, 18.055], [0.779, 10.255, 19.16], [2.496, 1.955, 22.671], [4.596, 8.201, 19.929], [9.366, 2.293, 20.566], [2.494, 3.209, 24.253], [9.68, 8.706, 14.882], [0.746, 6.432, 20.84], [2.66, 2.148, 20.508], [5.995, 4.675, 22.861], [5.995, 7.201, 22.667], [6.046, 1.862, 20.517], [0.754, 1.093, 20.916], [9.496, 1.017, 18.959], [6.592, 3.614, 16.789], [7.745, 0.543, 23.151], [0.743, 5.794, 23.149], [1.102, 1.854, 15.996], [7.776, 5.917, 21.119], [7.744, 1.916, 24.621], [0.745, 0.545, 23.152], [2.226, 9.003, 19.78], [7.746, 5.792, 23.149], [9.497, 7.2, 22.667], [5.994, 8.458, 24.249], [2.495, 9.929, 22.862], [0.628, 7.925, 13.624], [3.991, 5.809, 13.051], [7.138, 10.499, 15.674], [4.562, 6.176, 16.868], [9.723, 1.469, 16.775], [0.583, 4.838, 18.496], [1.565, 10.202, 15.315], [6.086, 5.441, 19.054], [9.315, 7.844, 16.855], [2.192, 3.771, 19.612], [9.436, 3.571, 17.469], [4.219, 9.703, 17.152], [8.072, 9.722, 17.357], [4.226, 0.657, 21.016], [7.068, 6.156, 9.679], [6.193, 3.463, 14.597], [2.396, 5.389, 14.589], [7.364, 6.368, 16.648], [8.447, 8.602, 13.262], [0.161, 9.882, 11.831], [8.745, 1.448, 11.813], [10.31, 4.157, 11.59], [4.053, 4.575, 18.511], [9.165, 6.188, 18.685]]}, "structure_after_r2SCAN": {"cell_angstrom": [10.5, 10.5, 30.0], "elements": "Si O Si O O O O O O Si O O O O Si Si O Si O Si O O O O Si O Si Si O O Si O O Si Si Si O O O Si O Si O O O Si Si Si Si O O O O O O O O O O O Si Si O O Si O O Si O O O O Hf O O O O O O O O O O O Hf Hf Hf O Hf O O O O O Hf Hf O O Hf O Hf O O O Hf O O O O Hf Hf O O Hf O O O O Hf Hf O O Hf Hf O O Hf O O Hf O O O Hf Hf O O O Hf O Hf O Hf O Ag Y Ag O Y Y Ag O Y O O O O O O Y O O Ag Ag Ag O Y O", "tags": "111010101100101011100001100001100000100110101101111001101110001000011100111121222112111212221112212122221211222122212111211211122111122112212222111111111111111111111111", "positions_angstrom": [[6.417, 9.425, 10.904], [10.186, 0.786, 10.199], [5.05, 0.637, 13.261], [9.895, 1.526, 6.249], [5.097, 4.05, 12.556], [2.95, 8.216, 5.527], [5.837, 10.204, 12.166], [3.954, 6.67, 8.952], [5.623, 8.296, 15.421], [8.611, 4.254, 11.753], [7.539, 0.433, 5.48], [5.524, 9.154, 5.452], [6.242, 1.375, 14.052], [8.316, 4.594, 7.892], [5.813, 6.681, 15.828], [4.426, 3.384, 8.775], [2.718, 4.118, 11.874], [7.223, 4.668, 9.065], [1.576, 2.365, 10.676], [0.412, 2.685, 6.792], [1.203, 8.597, 7.438], [1.874, 0.763, 8.416], [1.94, 2.366, 6.376], [8.085, 5.794, 12.027], [6.918, 6.604, 11.208], [10.326, 4.081, 6.227], [7.068, 9.426, 5.922], [8.041, 10.284, 8.522], [0.317, 2.795, 8.421], [5.25, 8.841, 10.023], [1.167, 3.398, 11.877], [9.375, 7.399, 7.472], [2.1, 6.208, 7.021], [9.219, 7.242, 5.855], [4.06, 9.236, 6.182], [2.875, 1.327, 7.226], [7.84, 3.826, 10.336], [3.12, 4.274, 8.446], [8.546, 5.795, 5.53], [4.22, 9.14, 15.526], [4.199, 10.218, 14.292], [1.636, 7.568, 6.248], [7.4, 8.201, 11.388], [5.764, 4.244, 8.422], [5.418, 6.642, 11.684], [4.074, 3.099, 11.799], [8.265, 1.59, 6.358], [4.039, 8.266, 9.165], [1.501, 7.52, 10.418], [4.51, 2.874, 10.28], [7.46, 10.318, 10.033], [0.289, 7.352, 5.322], [3.415, 0.221, 6.183], [1.79, 7.23, 11.975], [2.641, 8.596, 9.922], [9.588, 9.929, 8.186], [7.444, 3.155, 19.55], [4.023, 1.607, 12.456], [8.117, 3.304, 12.955], [7.849, 1.303, 7.936], [10.303, 8.498, 8.236], [2.657, 5.803, 8.496], [1.563, 6.086, 9.638], [7.112, 9.356, 7.554], [8.732, 4.411, 6.349], [4.313, 8.902, 7.733], [8.168, 8.371, 5.321], [0.834, 1.616, 9.429], [1.112, 2.851, 13.369], [0.085, 8.143, 9.829], [4.19, 2.051, 7.872], [7.878, 3.098, 5.856], [4.017, 10.119, 18.963], [5.596, 5.822, 14.47], [0.258, 10.039, 17.128], [4.034, 3.013, 14.954], [0.664, 4.524, 24.485], [0.512, 6.718, 16.623], [4.166, 4.525, 24.485], [0.665, 9.774, 24.486], [9.417, 2.115, 22.476], [10.017, 4.091, 20.074], [2.941, 8.189, 15.215], [7.665, 9.772, 24.485], [7.86, 10.128, 19.115], [2.195, 3.395, 15.085], [5.928, 6.956, 20.296], [4.167, 9.773, 24.486], [9.241, 7.223, 20.28], [5.916, 10.09, 22.666], [5.914, 2.117, 22.476], [9.417, 10.09, 22.665], [7.349, 8.363, 19.838], [2.264, 4.45, 16.86], [2.404, 6.463, 16.216], [2.415, 8.623, 24.056], [4.162, 7.333, 24.423], [2.486, 6.475, 18.464], [9.416, 3.373, 24.058], [5.945, 0.471, 18.953], [4.166, 5.958, 22.955], [7.668, 4.524, 24.486], [7.668, 7.332, 24.426], [4.167, 2.083, 24.433], [2.567, 7.304, 20.236], [2.415, 4.842, 22.667], [4.107, 6.043, 20.83], [2.48, 1.046, 18.739], [9.416, 4.837, 22.663], [5.916, 3.373, 24.059], [9.416, 8.622, 24.057], [7.73, 0.854, 20.859], [0.666, 7.331, 24.43], [4.167, 0.711, 22.96], [2.41, 7.369, 22.472], [4.473, 3.095, 19.763], [0.666, 2.082, 24.432], [9.726, 9.08, 19.557], [7.645, 4.677, 17.916], [0.703, 10.4, 18.97], [2.418, 2.12, 22.478], [4.512, 8.353, 19.756], [9.292, 2.427, 20.38], [2.416, 3.375, 24.06], [9.702, 8.781, 14.768], [0.669, 6.578, 20.656], [2.581, 2.288, 20.323], [5.917, 4.841, 22.668], [5.917, 7.366, 22.474], [5.968, 1.993, 20.317], [0.671, 1.241, 20.728], [9.422, 1.156, 18.767], [6.544, 3.75, 16.659], [7.667, 0.708, 22.958], [0.665, 5.96, 22.956], [1.066, 1.942, 15.93], [7.7, 6.078, 20.934], [7.666, 2.082, 24.428], [0.667, 0.71, 22.959], [2.148, 9.151, 19.59], [7.668, 5.957, 22.956], [9.419, 7.366, 22.474], [5.916, 8.623, 24.056], [2.417, 10.094, 22.669], [0.625, 7.966, 13.511], [3.878, 5.919, 12.937], [7.066, 10.669, 15.531], [4.496, 6.323, 16.739], [9.649, 1.625, 16.597], [0.516, 4.983, 18.352], [1.417, 10.3, 15.098], [6.031, 5.59, 18.896], [9.257, 7.964, 16.718], [2.117, 3.943, 19.506], [9.384, 3.708, 17.31], [4.099, 9.798, 16.993], [7.993, 9.856, 17.177], [4.151, 0.795, 20.832], [7.068, 6.187, 9.64], [6.125, 3.59, 14.502], [2.328, 5.451, 14.484], [7.298, 6.506, 16.498], [8.455, 8.692, 13.167], [0.19, 9.991, 11.842], [8.71, 1.485, 11.77], [10.269, 4.209, 11.537], [3.987, 4.741, 18.402], [9.097, 6.333, 18.512]]}, "run_times": ["melt and quench of 2 cells with the learned potential PET-MAD, 64 runs (168 atoms): 2,908 to 5,626 s each on 4 vCPUs (AMD EPYC, Intel Xeon).", "r²SCAN relaxation, 120 runs (168 atoms): 112 to 866 s each on 16 vCPUs (AMD EPYC, Intel Xeon).", "HSE06 single point, 4 runs (168 atoms): 666 to 1,757 s each on 16 vCPUs (AMD EPYC, Intel Xeon)."]}